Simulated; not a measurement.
{"formula": "ZnSc4N2S", "space_group": "P-6m2", "property": "band gap", "method": {"name": "HSE06, without phonons or spin–orbit coupling", "program": "dft", "known_error": "In our tests HSE06 closed several narrow gaps, of up to 0.3 eV, and an optical one of 0.75 eV. A zero can also be false where the real crystal has a lower symmetry."}, "notes": ["The calculation keeps the crystal's symmetry, so it could miss a gap that needs orbitals or charges to order, or atoms to pair."], "values": {"band_gap_eV": 0.0}, "structure": {"cell": {"a": 3.3, "c": 12.816}, "sites": [["Zn", "1a", 0, 0, 0], ["Sc", "2g", 0, 0, 0.3618], ["Sc", "2h", "1/3", "2/3", 0.1727], ["N", "2i", "2/3", "1/3", 0.2719], ["S", "1d", "1/3", "2/3", 0.5]], "relaxed_in": "r²SCAN", "starting_structure": "a calculated one from the Open Quantum Materials Database"}, "ground_state": {"method": "r²SCAN", "program": "dft", "energy_above_hull_meV_per_atom": 107, "band_gap_eV": 0.0, "magnetic_order": "none"}, "run_times": {"this_property": ["HSE06 single point with band energies (8 atoms, 192 k-points, bands at 6 k-points): 39 s on 16 vCPUs (AMD EPYC)."]}}